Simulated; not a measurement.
{"title": "Next cycle's ligand exchange, on β-Si₃N₄(0001) with 6.0 NH₂ and 6.0 NH per nm²: first BCl₃ binds at N–H and loses Cl as HCl; then NH₃ replaces the grafted group's Cl with NH₂, releasing HCl (twice); and in this step AlMe₃ monomer binds at the grafted group's N–H and loses Me as CH₄", "sort": "next cycle's ligand exchange", "process": "Steps of this sort occur in a precursor's half-cycle of atomic layer deposition. These molecules and this surface are one of many combinations that were calculated for comparison, and need not be a working process.", "equation": "B–N–H* + AlMe₃ → B–N–AlMe₂* + CH₄", "notation": "A star marks what is bound to the surface. The atoms before a grafted atom count the surface's hydrogens that its ligands have taken, and it may be bonded to more. Me is methyl. AlMe₃ arrives as a monomer. Such compounds can form dimers or chains, and the energies leave out what it takes to part those.", "surface": "β-Si₃N₄(0001) with 6.0 NH₂ and 6.0 NH per nm², carrying the product of N–H* + BCl₃ → N–BCl₂* + HCl, and then of N–BCl₂* + NH₃ → N–BCl(NH₂)* + HCl, and then of N–BCl(NH₂)* + NH₃ → N–B(NH₂)₂* + HCl. Its B atom is bonded to one NH of the face's own", "molecules": ["BCl₃, boron trichloride", "NH₃, ammonia", "AlMe₃, trimethylaluminium (TMA)", "CH₄, methane"], "series": [{"series": "on β-Si₃N₄(0001) with 6.0 NH₂ and 6.0 NH per nm²: first BCl₃ binds at N–H and loses Cl as HCl; then NH₃ replaces the grafted group's Cl with NH₂, releasing HCl (twice); and in this step AlL₃ binds at the grafted group's N–H and loses L as HL", "what_changes": "the ligand L", "here": "Me (monomer)"}, {"series": "on β-Si₃N₄(0001) with 6.0 NH₂ and 6.0 NH per nm², at a grafted M–NH₂: AlMe₃ monomer binds at N–H and loses Me as CH₄", "what_changes": "the hydroxide or amide that is grafted beneath", "here": "B(NH₂)₂"}], "method": {"slab": "The slab was cut from the bulk crystal, with five atomic planes. Its lowest layers are held at the bulk's places, and their cut bonds are capped with H. Its top was annealed with the learned potential PET-MAD-S 1.6, and r²SCAN+rVV10 then chose among several forms. The cell has r²SCAN+rVV10's own lattice constants. The crystal's own narrow channels run straight through the slab, to its held back. For this record DFT relaxed all but the 60 held atoms of the slab's 165 (BSi₄₅N₇₁H₄₈), in a periodic cell of 13.16 by 13.16 Å at 120° (1.50 nm²) that is 27.5 Å high. Any DFT that went into making the slab beforehand, as for its lattice constants, was done in our DFT code, another plane-wave PAW code.", "dft": "Plane-wave PAW DFT in VASP 6.6.1, with a cutoff of 500 eV, the Γ point alone, Gaussian smearing of 0.01 eV and a dipole correction. Each gas is one molecule in a box, at the same cutoff. The PAW datasets are VASP's Al, B_GW, C_GW_new, H_GW, N_GW_new and Si, whose projectors are applied in real space on slabs. Structures were converged on r²SCAN+rVV10's own forces, to 0.03 eV/Å unless a doubt says otherwise, by our optimiser, in which a learned potential only chooses the next point. Each energy is then a single point from a fresh start, with its total moment held at a whole number. Where a closed shell on a slab had orbitals that polarise easily, or a narrow gap, a start with opposed moments was tried too, and a triplet if that won, if the gap was narrow or, in r²SCAN+rVV10, if one atom had filled and empty levels close together. A molecule with a small gap was tried at other total moments. Other methods began from r²SCAN+rVV10's moments, and on a slab kept an open shell's total. The lowest state is given, and that search can miss a lower one. The values in HSE06-D3(BJ), rev-vdW-DF2 and RPBE are such single points on r²SCAN+rVV10's structures, and not those methods' own minima or saddles. RPBE has no dispersion term, so can put a state that dispersion binds, as it does a large adsorbed molecule, far too high. Short launches in RPBE start each run, seed its spins, and print the charges of r²SCAN+rVV10's orbitals, which they then hold still. Their energies and forces, of which VASP can warn, aren't used.", "search": "Paths were searched with the potential PET-MAD (PET-MAD-S 1.6, learned from r²SCAN without spin), with D3(BJ) added. From 6 choices of reacting atoms it relaxed 224 poses with the bonds half made, tried to climb from 32 of them to saddles, and drove the bonds from 20 other starts, and found 52 paths, repeats included. The choices were of these sorts: at an NH₂ bonded to one B, with that group's own hydrogen; at an NH₂ bonded to one B, with the proton of a neighbour, an NH₂ bonded to one B. A second learned potential made 166 further searches for saddles and relaxed 200 poses of the adsorbed gas. 5 of the lowest paths were then tried in DFT. The record gives one that runs downhill from the gas if there is one, and otherwise the lowest, preferring those without side reactions. Each saddle has a negative curvature in DFT, and was followed down on both sides. A lower path, or another reaction altogether, may exist. Any barrier between the gas and the path's start wasn't searched for in DFT.", "zero_point_terms": "They are harmonic, from the vibrations of 17 atoms at and around the reacting bonds, with all the others held. Each is for r²SCAN+rVV10's own states, and needn't suit a method whose value is between others. DFT's are from central differences of 0.03 Å, which soften the turning of an X–H, so that a free H₂'s or HF's reads up to about 200i cm⁻¹. "}, "known_errors": ["This sort of step missed our check against measurements. Against 4 measured apparent activation energies, of silanes with silica's OH and of water with Al–CH₃, with zero-point terms added, r²SCAN+rVV10 was off by 0.27 eV on average (31% of their mean size), and too low in 2. On the same structures the error was 0.26 eV (30%) in HSE06-D3(BJ), 0.28 eV (33%) in rev-vdW-DF2, 0.48 eV (56%) in RPBE. Of 5 differences over 0.3 eV between those cases, r²SCAN+rVV10 had the right sign in 3, and was off by 0.45 eV (55%) on average. One reference was measured in supercritical CO₂, and one is our slope through two measured rates. No barrier of a metal precursor, or on a nitride, was checked. As a rough test of energies, one molecule's ligand exchanges in r²SCAN+rVV10 released this share of a whole cycle's measured heat, which includes the film's condensation: 72% for Al₂O₃. These checks, and any counts of repeated searches, are from calculations in our DFT code, another code. On our DFT code's structures for 81 cases, VASP's barriers and energies differed from that code's by a mean 0.016 eV in r²SCAN+rVV10 (1.4% of their mean size), by 0.009 eV or less in HSE06-D3(BJ) and RPBE (under 1%), and by 0.031 eV in rev-vdW-DF2 (3%). In the 38 quickest of 64 cases that were repeated whole, r²SCAN+rVV10's values differed by a median 0.013 eV (1%). But three of those searches ended with another path or site, and had values up to fourfold, or 1.5 eV, apart.", "In 97 random steps of this kind, searched with one potential, a second search with twice the tries found a path more than 0.1 eV lower, or one with no barrier, in 16, where barriers averaged 0.9 eV. Three slower ones hadn't ended, and neither search can find a mechanism that wasn't among its routes.", "In our DFT code, a finer k-mesh moved barriers and reaction energies by under 0.01 eV on average (under 1%), and by 0.17 eV at most.", "Energies are electronic ones, extrapolated to no smearing, with no zero-point, thermal or entropy terms and no spin–orbit coupling. They hold for this slab and coverage, and the slab's size wasn't varied for this case."], "reacting_bonds": {"site_and_mechanism": "at an NH₂ bonded to one B, with that group's own hydrogen", "bonds_to_form": ["H164–C171", "Al166–N163"], "bonds_to_break": ["N163–H164", "Al166–C171"]}, "outcome": "One saddle was found on the path.", "values": [{"quantity": "barrier", "definition": "The energy of the saddle less that of the adsorbed complex. The path itself starts 0.09 eV above the latter, and no barrier between those two was calculated.", "eV": {"r²SCAN+rVV10": 1.19, "HSE06-D3(BJ)": 1.27, "rev-vdW-DF2": 1.18, "RPBE": 1.24}, "agreement": "The slab's 3 methods with dispersion span 0.09 eV, or 8% of r²SCAN+rVV10's value.", "zero_point_term_to_add_eV": {"r²SCAN+rVV10": -0.13}}, {"quantity": "saddle's energy from the gas", "definition": "The energy of the saddle less that of the reactants apart. It's negative where the saddle lies below the gas's level.", "eV": {"r²SCAN+rVV10": -0.29, "HSE06-D3(BJ)": -0.19, "rev-vdW-DF2": -0.15, "RPBE": 0.72}, "agreement": "The slab's 3 methods with dispersion agree on the sign, and span 0.14 eV, or 48% of r²SCAN+rVV10's value. RPBE, without dispersion, has the opposite sign to r²SCAN+rVV10.", "zero_point_term_to_add_eV": {"r²SCAN+rVV10": -0.02}}, {"quantity": "reverse barrier", "definition": "The energy of the saddle less that of the path's end.", "eV": {"r²SCAN+rVV10": 1.78, "HSE06-D3(BJ)": 1.86, "rev-vdW-DF2": 1.72, "RPBE": 1.58}, "agreement": "The slab's 3 methods with dispersion span 0.14 eV, or 8% of r²SCAN+rVV10's value.", "zero_point_term_to_add_eV": {"r²SCAN+rVV10": -0.1}}, {"quantity": "adsorption energy", "definition": "The energy of the adsorbed complex less that of the reactants apart. It's negative where the gas binds, before it reacts. Only places near the reacting sites were searched.", "eV": {"r²SCAN+rVV10": -1.48, "HSE06-D3(BJ)": -1.47, "rev-vdW-DF2": -1.33, "RPBE": -0.53}, "agreement": "The slab's 3 methods with dispersion agree on the sign, and span 0.15 eV, or 10% of r²SCAN+rVV10's value. RPBE, without dispersion, has the same sign as r²SCAN+rVV10.", "zero_point_term_to_add_eV": {"r²SCAN+rVV10": 0.11}}, {"quantity": "reaction energy", "definition": "The energy of the products apart less that of the reactants apart. It's negative where the step releases energy. The surface after was relaxed from this path's end, and may not be in its lowest form.", "eV": {"r²SCAN+rVV10": -1.97, "HSE06-D3(BJ)": -1.94, "rev-vdW-DF2": -1.78, "RPBE": -0.91}, "agreement": "The slab's 3 methods with dispersion agree on the sign, and span 0.19 eV, or 10% of r²SCAN+rVV10's value. RPBE, without dispersion, has the same sign as r²SCAN+rVV10.", "zero_point_term_to_add_eV": {"r²SCAN+rVV10": 0.06}}, {"quantity": "reaction energy to the lowest product found", "definition": "The same equation's energy, to the lowest product of a separate search over sites and conformers, which a learned potential proposed and DFT relaxed. No path to that product was calculated. This case's series take this value. Its route or site, before it relaxed: at an NH₂ bonded to one B, with that group's own hydrogen. In it N160 is bonded to H162, B159 and Al166; Al166 is bonded to N160, C175, C167 and N142.", "eV": {"r²SCAN+rVV10": -2.08, "HSE06-D3(BJ)": -2.06, "rev-vdW-DF2": -1.89, "RPBE": -1.18}, "agreement": "The slab's 3 methods with dispersion agree on the sign, and span 0.19 eV, or 9% of r²SCAN+rVV10's value. RPBE, without dispersion, has the same sign as r²SCAN+rVV10."}, {"quantity": "reaction energy before anything leaves", "definition": "The energy of the path's end less that of the reactants apart.", "eV": {"r²SCAN+rVV10": -2.07, "HSE06-D3(BJ)": -2.05, "rev-vdW-DF2": -1.87, "RPBE": -0.86}, "agreement": "The slab's 3 methods with dispersion agree on the sign, and span 0.20 eV, or 10% of r²SCAN+rVV10's value. RPBE, without dispersion, has the same sign as r²SCAN+rVV10.", "zero_point_term_to_add_eV": {"r²SCAN+rVV10": 0.08}}, {"quantity": "desorption energy of what leaves", "definition": "The energy of the products apart less that of the path's end. It includes the surface's relaxation afterwards, and no barrier to it was searched for.", "eV": {"r²SCAN+rVV10": 0.1, "HSE06-D3(BJ)": 0.11, "rev-vdW-DF2": 0.09, "RPBE": -0.05}, "agreement": "The slab's 3 methods with dispersion agree on the sign, and span 0.02 eV. RPBE, without dispersion, has the opposite sign to r²SCAN+rVV10.", "zero_point_term_to_add_eV": {"r²SCAN+rVV10": -0.03}}], "rate_constants": {"about": "log₁₀ of rates in s⁻¹ over one saddle at one site, by harmonic transition-state theory. Each takes its method's energies, and r²SCAN+rVV10's quantum vibrations of the atoms that the zero-point terms cover, with those under 50 cm⁻¹ raised to that. The spread is that of the methods with dispersion. It isn't the whole error, since tunnelling, other paths, anharmonic motion and the other atoms' entropy are left out. None is given where a barrier is too low for the theory, or from a molecule that the method binds by under 3kT. They haven't been checked against measurements, and aren't rates of growth or etching.", "tables": [{"of": "From the gas over the saddle. It's for a free site and an ideal gas at 1 Torr, and holds while adsorbed molecules mostly desorb again. None is given where they would mostly fill the site.", "rates": [{"celsius": 200, "log10_per_second": {"r²SCAN+rVV10": null, "HSE06-D3(BJ)": null, "rev-vdW-DF2": 0.8, "RPBE": -8.4}}, {"celsius": 300, "log10_per_second": {"r²SCAN+rVV10": 1.8, "HSE06-D3(BJ)": 0.9, "rev-vdW-DF2": 0.5, "RPBE": -7.1}, "spread_in_decades": 1.3}, {"celsius": 400, "log10_per_second": {"r²SCAN+rVV10": 1.4, "HSE06-D3(BJ)": 0.6, "rev-vdW-DF2": 0.3, "RPBE": -6.2}, "spread_in_decades": 1.1}]}, {"of": "From the adsorbed complex over the saddle. The molecule can desorb instead, so this doesn't rank gases by how readily they react.", "rates": [{"celsius": 100, "log10_per_second": {"r²SCAN+rVV10": -1.5, "HSE06-D3(BJ)": -2.7, "rev-vdW-DF2": -1.5, "RPBE": -2.3}, "spread_in_decades": 1.2}, {"celsius": 200, "log10_per_second": {"r²SCAN+rVV10": 1.6, "HSE06-D3(BJ)": 0.6, "rev-vdW-DF2": 1.6, "RPBE": 1.0}, "spread_in_decades": 1.0}, {"celsius": 300, "log10_per_second": {"r²SCAN+rVV10": 3.6, "HSE06-D3(BJ)": 2.8, "rev-vdW-DF2": 3.6, "RPBE": 3.1}, "spread_in_decades": 0.8}, {"celsius": 400, "log10_per_second": {"r²SCAN+rVV10": 5.0, "HSE06-D3(BJ)": 4.3, "rev-vdW-DF2": 5.0, "RPBE": 4.6}, "spread_in_decades": 0.7}]}]}, "notes": ["HSE06-D3(BJ)'s exact exchange is on VASP's coarser grid (PRECFOCK = Fast). "], "states": {"about": "All of these are r²SCAN+rVV10's, unless a key names another method. An atom's number is its place in the cell, and a bonded neighbour is any atom within about 1.3 times the sum of the covalent radii, which at a saddle can be a mere contact. Energies count from the surface before the step, with any arriving gas far away. An imaginary wavenumber is from DFT's curvature along a direction that the optimiser's model gave, so its size is roughly a lower limit. Stiff vibrations are the harmonic ones above 1300 cm⁻¹, of the atoms around the reacting bonds alone. A slab's gap and edges are those of the whole thin slab at its k-points, surface states and underside included, so they aren't the material's own. Where a molecule has no bound empty level, its LUMO is a state of its box. The dipole is the whole cell's, and is positive where its positive end is on top. Bader's charges are from VASP's smooth valence density, in basins that critic2 found, and in tests lay up to 0.23 e from those of our DFT code (about 6% of Si's, and 10% of H's). ", "in_order": [{"state": "the surface before the step", "is": "a minimum", "lengths_Å": {"N163–H164": 1.01}, "stiff_vibrations_per_cm": [1623, 3582, 3678], "bonded_neighbours_Å": {"N163": "H164 1.01, H165 1.01, B159 1.43", "H164": "N163 1.01"}, "bader_charges_e": {"N163": -1.65, "H164": 0.44}, "gap_eV": {"r²SCAN+rVV10": 3.73, "HSE06-D3(BJ)": 4.17}, "band_edges_from_the_vacuum_eV": {"r²SCAN+rVV10": {"highest_filled": -4.3, "lowest_empty": -0.56}, "HSE06-D3(BJ)": {"highest_filled": -4.92, "lowest_empty": -0.75}}, "dipole_e_Å": 0.71}, {"state": "the arriving gas", "is": "a molecule of AlC₃H₉", "lengths_Å": {"Al166–C171": 1.95}, "bonded_neighbours_Å": {"Al166": "C171 1.95, C167 1.95, C175 1.95", "C171": "H172 1.09, H173 1.10, H174 1.10, Al166 1.95"}, "bader_charges_e": {"Al166": 2.25, "C171": -0.66}, "homo_lumo_gap_eV": {"r²SCAN+rVV10": 5.73, "HSE06-D3(BJ)": 6.39}}, {"state": "the adsorbed complex", "is": "a minimum off the path, the lowest that was found with the gas whole, which may lie at another site", "energy_eV": -1.48, "lengths_Å": {"Al166–C171": 1.98, "Al166–N163": 2.05, "Al166–B159": 2.99}, "bonded_neighbours_Å": {"B159": "N134 1.41, N160 1.42, N163 1.50", "N163": "H164 1.02, H165 1.02, B159 1.50, Al166 2.05", "Al166": "C171 1.98, C167 1.98, C175 1.99, N163 2.05", "C171": "H174 1.10, H173 1.10, H172 1.10, Al166 1.98"}, "bader_charges_e": {"B159": 2.26, "N163": -1.68, "Al166": 2.3, "C171": -0.62, "sum over the atoms from the gas": -0.03}, "gap_eV": {"r²SCAN+rVV10": 3.94, "HSE06-D3(BJ)": 4.45}, "dipole_e_Å": 0.02}, {"state": "the path's start", "is": "a minimum", "energy_eV": -1.39, "lengths_Å": {"H164–C171": 2.81, "Al166–N163": 2.07, "N163–H164": 1.02, "Al166–C171": 1.98}}, {"state": "the saddle", "is": "a saddle", "energy_eV": -0.29, "lengths_Å": {"H164–C171": 1.44, "Al166–N163": 1.91, "N163–H164": 1.33, "Al166–C171": 2.17}, "angles_deg": {"N163–H164–C171": 159, "Al166–C171–H164": 54, "H164–N163–Al166": 63, "C171–Al166–N163": 84}, "imaginary_wavenumber_per_cm": 1342, "bonded_neighbours_Å": {"N163": "H165 1.02, H164 1.33, B159 1.46, Al166 1.91", "H164": "N163 1.33, Al166 1.77", "Al166": "H164 1.77, N163 1.91, C175 1.96, C167 1.97, C171 2.17", "C171": "H172 1.09, H174 1.09, H173 1.10, Al166 2.17"}, "bader_charges_e": {"N163": -1.82, "H164": 0.34, "Al166": 2.32, "C171": -0.5}, "gap_eV": {"r²SCAN+rVV10": 3.85, "HSE06-D3(BJ)": 4.36}, "dipole_e_Å": 0.42}, {"state": "the path's end", "is": "a minimum", "energy_eV": -2.07, "lengths_Å": {"H164–C171": 1.09, "Al166–N163": 1.84, "N163–H164": 2.71, "Al166–C171": 3.89}, "bonded_neighbours_Å": {"N163": "H165 1.02, B159 1.43, Al166 1.84", "H164": "C171 1.09", "Al166": "N163 1.84, N152 2.05, C175 1.97, C167 1.98", "C171": "H174 1.09, H173 1.09, H172 1.09, H164 1.09"}, "bader_charges_e": {"N163": -1.93, "H164": 0.04, "Al166": 2.34, "C171": -0.06}, "gap_eV": {"r²SCAN+rVV10": 4.11, "HSE06-D3(BJ)": 4.64}, "dipole_e_Å": 0.03, "other_bonds_since_the_reactants": "N152–Al166 formed"}, {"state": "the surface after the step", "is": "a minimum", "lengths_Å": {"Al166–N163": 1.84}, "bonded_neighbours_Å": {"N163": "H165 1.02, B159 1.43, Al166 1.84", "Al166": "N163 1.84, N152 2.06, C175 1.97, C167 1.98"}, "bader_charges_e": {"N163": -1.94, "Al166": 2.35}, "gap_eV": {"r²SCAN+rVV10": 4.11, "HSE06-D3(BJ)": 4.67}, "band_edges_from_the_vacuum_eV": {"r²SCAN+rVV10": {"highest_filled": -5.06, "lowest_empty": -0.95}, "HSE06-D3(BJ)": {"highest_filled": -5.66, "lowest_empty": -0.98}}, "dipole_e_Å": 0.07, "other_bonds_since_the_reactants": "N152–Al166 formed"}, {"state": "the leaving gas", "is": "a molecule of CH₄", "lengths_Å": {"H164–C171": 1.09}, "bonded_neighbours_Å": {"H164": "C171 1.09", "C171": "H173 1.09, H164 1.09, H172 1.09, H174 1.09"}, "bader_charges_e": {"H164": -0.01, "C171": 0.06}, "homo_lumo_gap_eV": {"r²SCAN+rVV10": 9.67, "HSE06-D3(BJ)": 10.15}}]}, "structures": {"about": "Positions in Å of the reacting groups and the atoms that hold them, with the vacuum along +z. The slab is periodic in its plane, so two bonded atoms may be printed a cell apart. The minima and saddles are r²SCAN+rVV10's.", "the path's start": "N152 6.72 8.88 14.43; B159 1.70 9.07 15.77; N163 2.18 8.00 16.72; H164 1.50 7.79 17.45; H165 2.37 7.13 16.22; Al166 3.90 8.42 17.77; C167 4.48 10.18 17.06; H168 4.41 10.20 15.97; H169 5.52 10.40 17.32; H170 3.87 11.02 17.43; C171 3.18 8.40 19.61; H172 2.38 9.13 19.76; H173 3.95 8.64 20.35; H174 2.78 7.42 19.90; C175 5.10 6.93 17.25; H176 4.73 5.93 17.50; H177 5.31 6.94 16.17; H178 6.08 7.03 17.75", "the saddle": "N152 6.73 8.92 14.43; B159 2.70 9.08 15.62; N163 3.48 7.98 16.19; H164 3.33 7.74 17.49; H165 3.46 7.12 15.63; Al166 5.05 8.07 17.28; C167 5.77 9.87 17.63; H168 5.71 10.53 16.76; H169 6.83 9.83 17.93; H170 5.25 10.37 18.45; C171 3.67 7.61 18.89; H172 3.00 8.37 19.31; H173 4.58 7.64 19.51; H174 3.24 6.62 19.06; C175 6.21 6.50 17.08; H176 5.67 5.56 17.25; H177 6.62 6.44 16.06; H178 7.05 6.51 17.77", "the path's end": "N152 6.82 9.24 14.50; B159 2.98 9.11 15.45; N163 4.09 8.21 15.55; H164 3.64 7.76 18.19; H165 3.97 7.35 15.03; Al166 5.82 8.48 16.12; C167 6.09 10.06 17.28; H168 5.81 11.01 16.79; H169 7.14 10.17 17.57; H170 5.53 10.02 18.22; C171 3.65 7.76 19.28; H172 3.07 8.61 19.64; H173 4.68 7.85 19.63; H174 3.21 6.83 19.65; C175 6.76 6.85 16.71; H176 6.43 6.60 17.73; H177 6.60 5.95 16.11; H178 7.85 7.01 16.78"}, "run_times": ["search for the lowest product with the learned potential PET-MAD and D3(BJ), 4 runs (163 to 178 atoms): 568 to 948 s each on 16 vCPUs (AMD EPYC).", "first guesses at the step's saddles with the learned potential PET-MAD and D3(BJ), 4 runs (163 to 178 atoms): 565 to 947 s each on 16 vCPUs (AMD EPYC).", "relaxations with a learned potential, and not DFT, 5 runs (161 to 178 atoms): 38 to 58 s each on one shared H100.", "checks of the proposed structures with the learned potential PET-MAD and D3(BJ), 5 runs (163 to 178 atoms): 48 to 499 s each on 8 vCPUs (AMD EPYC, Intel Xeon).", "r²SCAN+rVV10 relaxation in VASP, with the learned potential PET-MAD choosing the steps, 23 runs (159 to 178 atoms): 307 to 1,120 s each on 32 vCPUs (AMD EPYC, Intel Xeon).", "r²SCAN+rVV10 single point in VASP, after a rough start in RPBE, 26 runs (159 to 178 atoms): 250 to 997 s each on 32 vCPUs (AMD EPYC, Intel Xeon).", "r²SCAN+rVV10 relaxation of a molecule in VASP, with the learned potential PET-MAD choosing the steps, 5 runs (4 to 13 atoms): 105 to 1,055 s each on 8 vCPUs (AMD EPYC, Intel Xeon).", "r²SCAN+rVV10 single point of a molecule in VASP, after a rough start in RPBE, 5 runs (4 to 13 atoms): 108 to 161 s each on 8 vCPUs (AMD EPYC, Intel Xeon).", "search for the step's paths with the learned potential PET-MAD and D3(BJ) (178 atoms): 5,250 s on 16 vCPUs (AMD EPYC).", "searches for saddles and their ends with a learned potential, and not DFT, 3 runs (178 atoms): 14 to 91 s each on one shared H100.", "turning groups about their bonds, with no energies: 3 s on 4 vCPUs (AMD EPYC).", "r²SCAN+rVV10 search for saddles and their ends in VASP, with the learned potential PET-MAD choosing the steps (178 atoms): 6,380 s on 32 vCPUs (AMD EPYC).", "rev-vdW-DF2 single point in VASP, after a rough start in RPBE, 6 runs (165 to 178 atoms): 267 to 336 s each on 16 vCPUs (AMD EPYC).", "RPBE single point in VASP, after a rough start in RPBE, 6 runs (165 to 178 atoms): 187 to 315 s each on 16 vCPUs (AMD EPYC, Intel Xeon).", "HSE06-D3(BJ) single point in VASP, after a rough start in RPBE, 6 runs (165 to 178 atoms): 462 to 1,010 s each on 32 vCPUs (AMD EPYC, Intel Xeon).", "rev-vdW-DF2 single point of a molecule in VASP, after a rough start in RPBE, 2 runs (5 to 13 atoms): 28 to 67 s each on 8 vCPUs (AMD EPYC).", "RPBE single point of a molecule in VASP, after a rough start in RPBE, 2 runs (5 to 13 atoms): 16 to 40 s each on 8 vCPUs (AMD EPYC).", "HSE06-D3(BJ) single point of a molecule in VASP, after a rough start in RPBE, 2 runs (5 to 13 atoms): 25 to 89 s each on 8 vCPUs (AMD EPYC).", "r²SCAN+rVV10 force constants by finite differences in VASP, 5 runs (165 to 178 atoms): 1,271 to 12,457 s each on 32 vCPUs (AMD EPYC, Intel Xeon).", "r²SCAN+rVV10 force constants by finite differences in VASP, 2 runs (5 to 13 atoms): 495 to 3,906 s each on 8 vCPUs (AMD EPYC)."]}